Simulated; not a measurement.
{"formula": "Sr3RhAu", "space_group": "P2_1/c", "property": "Mössbauer parameters", "of": {"nucleus": "197Au"}, "method": {"name": "r²SCAN", "program": "dft", "known_error": "Those of linear gold(I) were 11 to 38% too small, and those of square-planar gold(III) up to 1.9 mm/s off, most of all where the measured one is near zero."}, "notes": ["Spin–orbit coupling is left out, which can move the gradients at and beside Au. In our tests it moved some heavy elements' by next to nothing, and Bi's in Bi₂Se₃ by over half.", "The line was fitted to shifts from −1.47 to +2.45 mm/s, so one outside that range may be further off."], "structure": {"cell": {"a": 9.345, "b": 7.885, "c": 8.84, "beta": 103.88}, "sites": [["Sr", "4e", 0.0478, 0.018, 0.2098], ["Sr", "4e", 0.2739, 0.6464, 0.0899], ["Sr", "4e", 0.3482, 0.1965, 0.9703], ["Rh", "4e", 0.0625, 0.1558, 0.5279], ["Au", "4e", 0.4152, 0.5417, 0.7895]], "relaxed_in": "r²SCAN", "starting_structure": "a calculated one from the Alexandria database"}, "values": {"sites": {"Au": {"isomer_shift_mm_per_s": null, "quadrupole_splitting_mm_per_s": -0.95, "Vzz_1e21_V_per_m2": -8.9, "asymmetry": 0.2, "Vzz_axis": "at 72° to its shortest bond (to Sr)"}}}, "ground_state": {"method": "r²SCAN", "program": "dft", "energy_above_hull_meV_per_atom": 22, "magnetic_order": "none"}, "notes_on_the_results": {"notes": ["The parameters are for atoms at rest. Velocities are for the γ ray of 77.3 keV. The splitting has the sign of eQVzz, for the ground level's tabulated quadrupole moment Q of +547 mb (Stone, IAEA, INDC(NDS)-0833, 2021).", "At Au the isomer shift comes out as +7.55 mm/s.", "By Löwdin's projections in the DFT code, Au's d orbitals hold 9.72 electrons, and dxy + dx²−y² − (dxz + dyz)/2 − dz² is 0.00, with z along the axis of Vzz. These counts move charge from anions to cations, so they compare only between sites with like neighbours, and to about 0.03 electron. A positive imbalance makes Vzz more positive, but uneven p orbitals, which aren't counted, often outweigh it.", "The isomer shift is against a source in Pt, from the density at the nucleus by a straight line that is fitted to the measured shifts of 12 sites. It misses those by nearly a fifth of their range, so the shift isn't given as a value."]}, "run_times": {"this_property": ["r²SCAN single point with electric field gradients (20 atoms, 336 k-points): 2.1 min on 16 vCPUs (Intel Xeon).", "r²SCAN single point with electric field gradients on a coarser k-mesh as a check (20 atoms, 160 k-points): 4.1 min on 4 vCPUs (Intel Xeon).", "r²SCAN single point (20 atoms, 160 k-points): 74 s on 16 vCPUs (Intel Xeon).", "Together these used 69 vCPU-minutes."]}}